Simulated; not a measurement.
{"material": "amorphous Si₅₅B₄₅ oxynitride with 55% N", "family": "silicate glasses and oxynitrides", "design": {"base": "Si", "second": "B", "second_percent": 45, "third": null, "third_percent": 0, "fourth": null, "fourth_percent": 0, "nitrogen": 55}, "nominal_atomic_percent": {"B": 18.81, "N": 32.01, "O": 26.19, "Si": 22.99}, "method": "The learned potential PET-MAD-S 1.6 cooled 6 melts of about 102 atoms (starting temperature 3700 to 4000 K) at 100 to 110 K/ps, with its pressure corrected to DFT's, to 45% of their starting temperature, and then to 300 K in a few ps. r²SCAN+rVV10 then relaxed each glass's atoms and volume at 0 K. Springs kept the hot anions from pairing. So fast a quench leaves more disorder than a real glass has, and the composition may really crystallise or unmix. VASP then calculated the cells in r²SCAN+rVV10 at one k-point, without spin. A cell counts as relaxed if no force is over 0.15 eV/Å. A learned potential proposes how the ions follow a strain or a field, and directions in which it slides are pinned. That can leave one cell's modulus a fifth too high. The moduli are Voigt's averages, an upper bound. Neighbours are counted within 1.32 times the cation's usual distance to its three nearest anions, and their means are over the cations. The mean bond length averages each kind of bond's median. The formation energy is from the elements' crystals and molecules, whose runs had their own cutoff and k-meshes, with no correction. The electrons' responses are plain r²SCAN's. The spectrum is of independent electrons on a finer mesh, with the empty bands raised by HSE06's shift. Tauc's line is fitted where α is 30,000 to 200,000 per cm, and no gap is given where it ends well below the cells' lowest transitions. The index is at 633 nm, from ε∞ in a finite field, with that spectrum's dispersion.", "check_against_measurements": {"summary": "Against measurements on dense films and bulk glasses of oxides and oxynitrides, this method's mean error, and its root-mean-square error in a change, were: density 1% low and 5% (45 cases); Young's modulus 18% low and 21% (29 cases); index 1% high and 3% (34 cases); dielectric constant κ 3% low and 37% (76 cases); Tauc gap 13% low and 23% (31 cases, and 1 with no value). Over amorphous materials of all sorts, they were 1% high and 2% for 50 bond lengths, and 1% high and 13% for 53 coordination numbers. No formation energy or thermal conductivity was compared.", "properties": {"density": {"bar": "met", "least_change_taken_as_resolved": "12%"}, "Young's modulus": {"bar": "missed, with an error in a change of 21% (23% among films), against a bar of 11% and 64% for predicting no change", "least_change_taken_as_resolved": "26%"}, "refractive index": {"bar": "missed, with an error in a change of 4.1% among films, against a bar of 3.5% and 19% for predicting no change", "least_change_taken_as_resolved": "7%"}, "dielectric constant κ": {"bar": "missed, with an error in a change of 37% (45% among films), against a bar of 15% and 90% for predicting no change", "least_change_taken_as_resolved": "57%"}, "Tauc gap": {"bar": "missed, with an error in a change of 23%, against a bar of 9% and 39% for predicting no change", "least_change_taken_as_resolved": "26%"}, "mean bond length": {"bar": "missed, with an error in a change of 2.7% among films, against a bar of 2% and 22% for predicting no change", "least_change_taken_as_resolved": "4%"}, "mean coordination number": {"bar": "missed, with an error in a change of 13% (15% among films), against a bar of 10% and 69% for predicting no change", "least_change_taken_as_resolved": "17%"}}}, "caution": "Some of these results are doubtful; see the notes after them.", "density_g_per_cm3": {"mean": 2.384, "standard_error": 0.041, "cells": 6}, "youngs_modulus_gpa": {"mean": 123.793, "standard_error": 7.917, "cells": 6}, "refractive_index": {"mean": 1.73, "standard_error": 0.013, "cells": 4}, "static_dielectric_constant": {"mean": 5.38, "standard_error": 0.157, "cells": 4}, "tauc_gap_ev": {"mean": 4.768, "standard_error": 0.124, "cells": 4}, "mean_coordination": {"mean": 3.51, "standard_error": 0.017, "cells": 6}, "mean_bond_length_angstrom": {"mean": 1.595, "standard_error": 0.002, "cells": 6}, "formation_energy_ev_per_atom": {"mean": -1.713, "standard_error": 0.006, "cells": 6}, "reuss_lower_bound_on_youngs_modulus_gpa": 114.775, "neighbours": {"B": {"N": {"number": 2.087, "median_distance_angstrom": 1.459}, "O": {"number": 0.809, "median_distance_angstrom": 1.373}}, "N": {"B": {"number": 1.231, "median_distance_angstrom": 1.459}, "Si": {"number": 1.682, "median_distance_angstrom": 1.733}}, "O": {"B": {"number": 0.581, "median_distance_angstrom": 1.373}, "Si": {"number": 1.462, "median_distance_angstrom": 1.63}}, "Si": {"N": {"number": 2.343, "median_distance_angstrom": 1.733}, "O": {"number": 1.671, "median_distance_angstrom": 1.63}}}, "spectrum": {"note": "Near and below the gap it includes the defect states that so fast a quench leaves.", "photon_energy_ev": [3.8, 4.3, 4.8, 5.3, 5.8, 6.3, 6.8, 7.3, 7.8], "epsilon_2": [0.0, 0.004, 0.014, 0.114, 0.3, 0.521, 0.909, 1.269, 1.675]}, "notes_on_the_results": {"known_limit": "Over the 6 cells of amorphous Si₅₅B₄₅ oxynitride with 55% N, 16 of the 115 B atoms have only two neighbours. The learned potential's fast quench often leaves such atoms, so boron's coordination here, and the properties that depend on it, needn't be a real glass's.", "remarks": ["HSE06's highest filled and lowest empty levels at Γ, which may be a defect's, lie 4.41, 4.72, 4.84, 4.28 eV apart in the cells. It puts the six levels on each side of the gap 0.93 eV further apart, on average, than r²SCAN does.", "Tauc's line is fitted to the cells' mean r²SCAN spectrum of independent electrons, raised by that much, where α is 30,000 to 200,000 cm⁻¹. α first reaches 10,000 cm⁻¹ at 5.20 eV and 100,000 cm⁻¹ at 6.45 eV.", "The cells' own indices are 1.762, 1.700, 1.721, 1.737, and those cells' mean density is 2.395 g/cm³."]}, "run_times": ["melt and quench on the learned potential PET-MAD-S 1.6 (with VASP's single points, to correct its pressure), 6 runs (98 to 105 atoms): 2,817 to 6,880 s each on 4 vCPUs (AMD EPYC, Intel Xeon).", "r²SCAN+rVV10 relaxation in VASP, 6 runs (98 to 105 atoms): 265 to 497 s each on 16 vCPUs (AMD EPYC).", "r²SCAN response to a field in VASP, 4 runs (98 to 103 atoms): 1,082 to 2,318 s each on 16 vCPUs (AMD EPYC).", "r²SCAN+rVV10 force constants in VASP, 4 runs (98 to 103 atoms): 363 to 1,189 s each on 16 vCPUs (AMD EPYC).", "r²SCAN+rVV10 elastic constants in VASP, 6 runs (98 to 105 atoms): 460 to 889 s each on 16 vCPUs (AMD EPYC, Intel Xeon).", "HSE06 levels in VASP, 4 runs (98 to 103 atoms): 104 to 277 s each on 16 vCPUs (AMD EPYC).", "r²SCAN optical spectrum in VASP, 4 runs (98 to 103 atoms): 416 to 762 s each on 16 vCPUs (AMD EPYC, Intel Xeon)."]}